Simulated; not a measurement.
{"guest": "Ga", "face": "NiAl(100)", "about": "Ga in place of Ni, from the face inwards. That bears on whether it gathers at the face of a growing film of NiAl, or is buried in it. The face was cut from the crystal with a = 2.88 Å, with Al outermost.", "method": "Plane-wave PAW DFT in VASP 6.6.1, with its usual datasets at 450 eV. rev-vdW-DF2 made the structures, from the proposals of the learned potential PET-MAD. RPBE, BEEF-vdW and r²SCAN+rVV10 are single points on those, with all lengths scaled to each one's own lattice. The face is an ideal one, in a small cell with no other defect, and energies are electronic unless they say otherwise. The slab is Al40Ni32, 11.5 Å thick with its lowest 24 atoms held, in a cell of 0.66 nm² by 25 Å. Its k-mesh is 3×3 for structures and 4×4 shifted for energies, which are extrapolated from a Gaussian smearing of 0.2 eV, and have a dipole correction. The slab's runs have no spin, and each state was tested for a magnet from one start in rev-vdW-DF2. Against rev-vdW-DF2's, lengths are +1.3% in RPBE, +0.7% in BEEF-vdW, -0.7% in r²SCAN+rVV10. The guest is counted from GaH3 less 3/2 H2, in the gas, and the atom that it replaces from ferromagnetic solid Ni, which needn't be in equilibrium with this compound.", "search": "One Ni atom was replaced in each of 2 of its planes. At each site, PET-MAD relaxed 32 starts up to 1.5 Å off the site, and DFT the lowest one or two that stayed within 2.4 Å of it and left the other atoms on theirs. Any structure in which whole planes of the film had slid was set aside, even if lower, since these values are for the unfaulted film. The guest may be lower between the atoms, on top of the face, or where a neighbour has filled the site, none of which is sought here, and nor is any barrier.", "known_errors": ["Our check against measurements, mostly quoted ones, had only lone atoms in pure metals, with no halogen and only two on a lattice site. It added the interstitials' zero-point energies. For the deepest H's energy against the enthalpy of solution in the bulk, in 14 cases (H), rev-vdW-DF2 was off by a mean 0.11 eV (24% of their mean size), and by 21% in the changes between them, which met our mark. The first figure is 42% in RPBE, 52% in BEEF-vdW and 23% in r²SCAN+rVV10. For the face's state against the deepest, beside the enthalpy of segregation, in 15 cases (C, S, Si and H), rev-vdW-DF2 was off by a mean 0.29 eV (23% of their mean size), and by 56% in the changes between them, which missed our mark. The first figure is 25% in RPBE, 25% in BEEF-vdW and 30% in r²SCAN+rVV10. Those on a lattice site were off by 0.70 eV (50%) and 0.75 eV (79%), against measurements that we had marked beforehand as weak.", "In random samples, the differences between a case's states and tops moved by a mean 0.01 eV (1% of their mean size) and at most 0.10 eV, in 174 cases, with two more k-points each way in rev-vdW-DF2. Lone atoms' formation energies then moved by a mean 0.01 eV (1% of their mean size) and at most 0.14 eV, in 171 cases. The Bader charges' grid wasn't tested.", "Our DFT code, a second code with its own datasets, differed on the energies between states and tops by a mean 0.02 eV (1% of their mean size) and at most 0.14 eV, in 122 cases, and in r²SCAN+rVV10 by a mean 0.02 eV (1% of their mean size) and at most 0.15 eV, in 122 cases. It didn't repeat the formation energies.", "On lattice sites, a larger slab moved those differences in rev-vdW-DF2 by a mean 0.11 eV (13% of their mean size) and at most 0.53 eV, in 18 cases, and the formation energies by a mean 0.09 eV (5% of their mean size) and at most 0.59 eV, in 20 cases.", "Between the atoms, a larger slab moved those differences in rev-vdW-DF2 by a mean 0.08 eV (4% of their mean size) and at most 0.37 eV, in 9 cases, and the formation energies by a mean 0.05 eV (4% of their mean size) and at most 0.20 eV, in 9 cases.", "With three times the starts, on the same potential, 1 of 119 states and 1 of 15 tops were new or over 0.05 eV lower."], "sites": [{"site_under_the_outermost_atoms_Å": 1.4, "the_guest_lies": "in the site", "formation_energy_eV": {"rev-vdW-DF2": 0.3, "RPBE": 0.6, "BEEF-vdW": 0.46, "r²SCAN+rVV10": 0.4, "range": "0.30 eV, 68% of their mean size", "signs": "agree"}, "energy_over_that_at_4.3_Å_eV": {"rev-vdW-DF2": -0.19, "RPBE": -0.16, "BEEF-vdW": -0.17, "r²SCAN+rVV10": -0.06, "range": "0.13 eV, 90% of their mean size", "signs": "agree"}, "in_rev-vdW-DF2": {"move_off_the_site_Å": 0.09, "height_over_the_clean_face's_outermost_atoms_Å": -1.27, "nearest_neighbours_Å": {"Al": [2.61, 2.61, 2.61, 2.61, 2.65, 2.65, 2.65, 2.65], "Ni": [2.61, 2.61, 2.97, 3.02, 3.03]}, "bader_charge_e": -0.95, "largest_move_of_a_film_atom_Å": 0.31, "it_and_its_neighbours_Å": "Ga 0.00 0.00 -1.27; Al -2.14 0.18 0.21; Al 0.18 -2.15 0.20; Al 2.15 -0.18 0.20; Ni 1.85 1.84 -1.23; Al -0.17 2.14 0.21; Ni -1.84 -1.85 -1.23; Al -0.04 2.11 -2.88; Al -2.11 0.04 -2.88; Al 0.04 -2.11 -2.87; Al 2.11 -0.04 -2.87; Ni 0.00 0.00 -4.24; Ni -2.13 2.13 -1.46; Ni 2.14 -2.14 -1.45"}}, {"site_under_the_outermost_atoms_Å": 4.3, "the_guest_lies": "in the site", "formation_energy_eV": {"rev-vdW-DF2": 0.49, "RPBE": 0.76, "BEEF-vdW": 0.63, "r²SCAN+rVV10": 0.46, "range": "0.30 eV, 51% of their mean size", "signs": "agree"}, "in_rev-vdW-DF2": {"move_off_the_site_Å": 0.13, "height_over_the_clean_face's_outermost_atoms_Å": -4.17, "nearest_neighbours_Å": {"Al": [2.62, 2.62, 2.62, 2.62, 2.62, 2.62, 2.62, 2.62], "Ni": [2.63, 2.86, 2.86, 2.86, 2.86, 2.96]}, "bader_charge_e": -1.0, "largest_move_of_a_film_atom_Å": 0.26, "it_and_its_neighbours_Å": "Ga 0.00 0.00 -4.17; Al -2.18 0.00 -2.74; Al 0.00 2.18 -2.74; Al 2.18 0.00 -2.74; Al 0.00 -2.18 -2.74; Al 2.09 0.00 -5.76; Al 0.00 -2.09 -5.76; Al 0.00 2.09 -5.76; Al -2.09 0.00 -5.76; Ni 0.00 0.00 -1.55; Ni 2.02 -2.02 -4.26; Ni 2.02 2.02 -4.26; Ni -2.02 -2.02 -4.26; Ni -2.02 2.02 -4.26; Ni 0.00 0.00 -7.14"}}], "doubts": ["Some of these results are doubtful; see the notes after them."], "notes_on_the_results": {"doubts": ["The clean slab may be a magnet, as its test with spin gave no usable energy.", "The state at 1.4 Å may be a magnet, as its test with spin gave no usable energy.", "The state at 1.4 Å isn't the lowest that was found. A structure with the guest over 2.4 Å from the site lies 1.47 eV lower, in rev-vdW-DF2 on the structures' mesh, and such structures weren't sought for themselves.", "The state at 4.3 Å may be a magnet, as its test with spin gave no usable energy."]}, "run_times": ["rev-vdW-DF2 single points on a crystal at several volumes in VASP, 2 runs (1 to 2 atoms): 356 to 381 s each on 16 vCPUs (AMD EPYC).", "RPBE single points on a crystal at several volumes in VASP, 2 runs (1 to 2 atoms): 28 to 41 s each on 16 vCPUs (AMD EPYC).", "BEEF-vdW single points on a crystal at several volumes in VASP, 2 runs (1 to 2 atoms): 380 to 385 s each on 16 vCPUs (AMD EPYC).", "r²SCAN+rVV10 single points on a crystal at several volumes in VASP, 2 runs (1 to 2 atoms): 86 to 106 s each on 16 vCPUs (AMD EPYC).", "a search with the learned potential PET-MAD, 3 runs (72 atoms): 48 to 63 s each on 16 vCPUs (AMD EPYC, Intel Xeon).", "rev-vdW-DF2 relaxation of a slab in VASP, with the learned potential PET-MAD choosing the steps, 6 runs (72 atoms): 341 to 1,191 s each on 16 vCPUs (AMD EPYC, Intel Xeon).", "rev-vdW-DF2 single point on a slab in VASP, with Bader's charges by critic2, 3 runs (72 atoms): 494 to 555 s each on 16 vCPUs (AMD EPYC, Intel Xeon).", "RPBE, BEEF-vdW and r²SCAN+rVV10 single points on a slab in VASP, 3 runs (72 atoms): 3,117 to 3,354 s each on 16 vCPUs (AMD EPYC).", "rev-vdW-DF2 test for spin in VASP, 3 runs (72 atoms): 4,363 to 8,073 s each on 16 vCPUs (AMD EPYC).", "rev-vdW-DF2 relaxation of a molecule, and its single points in four functionals, in VASP, 2 runs (2 to 4 atoms): 132 to 321 s each on 16 vCPUs (AMD EPYC)."]}